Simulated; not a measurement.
{"formula": "Ta4VS8", "space_group": "P6_3/mmc", "property": "magnetic moments under pressure", "method": {"name": "r²SCAN, from cells of slightly less and more volume with the shape and atoms relaxed, at 0 K", "program": "dft", "known_error": "In our tests of r²SCAN on three strongly magnetic metals, the net moment's fall with pressure was within 12% of the measured one in two of them, but three times too small in YFe₂, and in 29 crystals whose d ln m/d ln V was 1 or more, another meta-GGA found no magnetic order in half, and typically differed by a factor of two in the rest."}, "notes": ["The values leave out spin–orbit coupling.", "The remaining notes are on the crystal's structure and ground state.", "Without a U, r²SCAN can turn an insulating sulfide or selenide with moments into a metal, as r²SCAN did GaV₄S₈ in our tests, though most such metals had no gap in HSE06 either.", "r²SCAN can give a metal moments that are too large, or that the real one lacks, and can choose the wrong order."], "caution": "The crystal's structure or ground state is in some doubt; see the notes after the results.", "structure": {"cell": {"a": 6.645, "c": 12.285}, "sites": [["Ta", "2b", 0, 0, 0.25], ["Ta", "6h", 0.4951, 0.9902, 0.25], ["V", "2a", 0, 0, 0], ["S", "4f", "1/3", "2/3", 0.1209], ["S", "12k", 0.1668, 0.3336, 0.6231]], "relaxed_in": "r²SCAN", "starting_structure": "a guess, made by putting other elements into another crystal's structure, and relaxing or resizing it with learned potentials"}, "values": {"log_moment_slope_with_log_volume": 1.36, "hydrostatic_bulk_modulus_GPa": 86.3}, "ground_state": {"method": "r²SCAN", "program": "dft", "energy_above_hull_meV_per_atom": 0, "magnetic_order": "antiferromagnetic", "kind_of_order_is_decided_in_this_method": false}, "notes_on_the_results": {"notes": ["With 2% less and more volume (steps of 0.02 in ln V), and the shape and atoms relaxed, in the same magnetic order, the pressure changes by +1.83 and −1.62 GPa, which is a bulk modulus of 86.3 GPa. Each 1% of volume changes a by 0.24% and c by 0.53%.", "The integral of the spin density's size, which is 0.20 μB per atom, changes by −2.54% when squeezed and by +2.91% when stretched, so d ln m/d ln V is 1.36.", "The remaining notes are on the crystal's structure and ground state.", "The magnetic order is undecided, since the lowest states are too close to rank with confidence."]}, "run_times": {"this_property": ["r²SCAN relaxation in a fixed cell, 5 runs (52 atoms, 128 k-points, spin-polarised): from 2.1 min (4 steps) to 4.8 min (5 steps) on 16 vCPUs, summing to 16 min."]}}